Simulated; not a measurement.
{"formula": "NaNpO2(CO3)", "space_group": "Pmn2_1", "property": "electric field gradients and quadrupole couplings", "method": {"name": "r²SCAN+U (U = 1 eV on Np)", "program": "dft", "known_error": "In our tests on 74 crystals, none a known magnet or with a U, 83 quadrupole couplings lay typically 10% from the measured ones, but small ones can be far off, and in four salts with nearly degenerate d orbitals Fe's Mössbauer splittings were mostly 1.6 to 3 times too large."}, "notes": ["The gradients are for atoms at rest. Vzz is the tensor's principal value of largest size. A coupling is the size of eQVzz/h, for the isotope's tabulated quadrupole moment Q (Stone, IAEA, INDC(NDS)-0833, 2021). A site's number counts its element's sites in the structure's order.", "Spin–orbit coupling is left out, which can move the gradients at and beside Np. In our tests it moved some heavy elements' by next to nothing, and Bi's in Bi₂Se₃ by over half.", "The gradients are those of the magnetic state, whose order, uneven filling of the orbitals or slight distortion can give a site a gradient or an asymmetry that the structure's symmetry forbids. Where it makes a site's atoms differ, the largest is given. An NQR line leaves out the hyperfine field of that order, which would split it.", "The remaining notes are on the crystal's structure and ground state.", "The ground state's moments on neptunium are the spins alone, without the orbital moments that spin–orbit coupling brings. The real moments on neptunium, and their order, may be quite different, or they may vanish.", "r²SCAN+U can choose the wrong magnetic order, or give one to a crystal that really has none."], "caution": "The crystal's structure or ground state is in some doubt; see the notes after the results.", "structure": {"cell": {"a": 4.893, "b": 4.39, "c": 10.596}, "sites": [["Na", "2a", 0, 0.2779, 0], ["Np", "2a", 0, 0.7655, 0.255], ["C", "2a", 0, 0.8502, 0.7517], ["O", "2a", 0, 0.1386, 0.7799], ["O", "2a", 0, 0.7421, 0.4267], ["O", "2a", 0, 0.7796, 0.0817], ["O", "4b", 0.2321, 0.7233, 0.7381]], "relaxed_in": "r²SCAN+U (U = 1 eV on Np)", "starting_structure": "a calculated one from the Materials Project"}, "values": {"sites": {"Na": {"Vzz_1e21_V_per_m2": -0.81, "asymmetry": 0.38, "Vzz_axis": "towards a neighbouring O", "isotope": "23Na", "quadrupole_coupling_size_MHz": 2.05, "highest_NQR_line_MHz": 1.05}, "Np": {"Vzz_1e21_V_per_m2": null}, "C": {"Vzz_1e21_V_per_m2": 2.81, "asymmetry": 0.09}, "O1": {"Vzz_1e21_V_per_m2": 10.8, "asymmetry": 0.45, "isotope": "17O", "quadrupole_coupling_size_MHz": 6.68, "highest_NQR_line_MHz": 1.93}, "O2": {"Vzz_1e21_V_per_m2": 2.24, "asymmetry": 0.42, "isotope": "17O", "quadrupole_coupling_size_MHz": 1.39, "highest_NQR_line_MHz": 0.402}, "O3": {"Vzz_1e21_V_per_m2": 2.3, "asymmetry": 0.47, "isotope": "17O", "quadrupole_coupling_size_MHz": 1.43, "highest_NQR_line_MHz": 0.412}, "O4": {"Vzz_1e21_V_per_m2": 11.6, "asymmetry": 0.76, "isotope": "17O", "quadrupole_coupling_size_MHz": 7.17, "highest_NQR_line_MHz": 1.98}}}, "ground_state": {"method": "r²SCAN+U", "program": "dft", "energy_above_hull_meV_per_atom": 0, "magnetic_order": "ferromagnetic", "kind_of_order_is_decided_in_this_method": false}, "notes_on_the_results": {"notes": ["In 10²¹ V/m², Vzz comes out as +55.8 (asymmetry 0.36) at Np. That isn't given as a value, since the f shell may be partly filled, and this calculation can't be relied on for which of its orbitals are filled.", "The remaining notes are on the crystal's structure and ground state.", "The magnetic order is undecided, since the lowest states are too close to rank with confidence.", "The electrons with a U may settle in several states, and this is the lowest that a search found in this cell."]}, "run_times": {"this_property": ["r²SCAN+U single point with electric field gradients (16 atoms, 168 k-points, spin-polarised): 38 s on 16 vCPUs (AMD EPYC)."]}}